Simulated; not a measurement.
{"formula": "Ni2Ga3", "space_group": "P-3m1", "property": "surface energy and work function", "of": {"face": "(0 1 -1 1)", "termination": "Ga, with Ni at 0.33 Å beneath it as cut"}, "method": {"name": "r²SCAN on a slab", "program": "dft", "known_error": "In our r²SCAN tests, work functions were 0.2 eV too low on average and up to 0.7 (37 faces of 16 crystals), and five elements' mean surface energies within 21% of measurement; compounds' are untested."}, "notes": ["The slab has no spin, so any moment that Ni would take up at the face is left out.", "The surface stress is rough: in our test on one face of a metal, it went from 0.8 to 1.9 N/m with the mesh and the thickness.", "The cut breaks 25.0 Ni–Ga (2.42 to 2.55 Å), 20.8 Ga–Ga (2.69 to 2.90 Å) and 8.3 Ni–Ni (2.70 Å) bonds per nm², for the two new faces together.", "The slab is bare and stoichiometric. A learned potential (PET-OMat) chose its cut and starting positions, from which r²SCAN relaxed it. A reconstruction may have been missed, and no other thickness was tried."], "structure": {"cell": {"a": 4.023, "c": 4.846}, "sites": [["Ni", "2d", "1/3", "2/3", 0.142], ["Ga", "1a", 0, 0, 0], ["Ga", "2d", "1/3", "2/3", 0.6406]], "relaxed_in": "r²SCAN", "starting_structure": "a measured one from the Crystallography Open Database", "slab": {"atoms": 30, "thickness_A": 17.0, "surface_cell": {"a": 4.02, "b": 6.3, "gamma": 108.6}}}, "values": {"surface_energy_J_per_m2": 1.37, "work_function_eV": 4.5, "tensile_surface_stress_averaged_over_directions_N_per_m": 1.2, "outer_atoms_move_out_from_slab_middle_A": {"Ga": -0.26}}, "ground_state": {"method": "r²SCAN", "program": "dft", "energy_above_hull_meV_per_atom": 0, "magnetic_order": "none"}, "run_times": {"this_property": ["The learned potential PET-OMat, first guess at the structure, which DFT may not use (5 atoms): 8 s on 4 vCPUs (AMD EPYC).", "The learned potential PET-OMat, screening and relaxations of candidate slabs, 3 runs (at most 112 atoms): from 31 s (1 face) to 3.7 min (12 faces) on 16 vCPUs (AMD EPYC), summing to 5.2 min.", "r²SCAN relaxation in a fixed cell, 4 runs (cell with vacuum): from 9 s (15 atoms, 81 k-points, 5 steps) to 79 s (40 atoms, 40 k-points, 6 steps) on 16 vCPUs (AMD EPYC), summing to 2.7 min.", "r²SCAN single point, 4 runs: from 35 s (10 atoms, 1,596 k-points) to 59 s (40 atoms, 84 k-points, cell with vacuum) on 16 vCPUs (AMD EPYC), summing to 3.5 min.", "r²SCAN single point, 4 runs: from 17 s (5 atoms, 14×14×14 k-mesh) to 1.8 min (5 atoms, 4,508 k-points) on 4 vCPUs (AMD EPYC), summing to 3.5 min.", "Together these used 3.3 vCPU-hours.", "These runs were for 4 cuts of its faces together."]}}